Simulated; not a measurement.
{"material": "I4₁/amd Mo₂N(001) on Fm-3m ErSb(100)", "family": "joints between two conductors", "design": {"substrate": "ErSb", "film": "Mo2N", "fit": 1}, "method": "One abrupt interface between two stoichiometric slabs in vacuum, at 0 K, with the film strained to the substrate. Indices are on the axes of each space group's standard setting. Each crystal was relaxed beforehand in r²SCAN+rVV10 in VASP. The learned potential PET-MAD ranked its faces and endings, and with D3 chose the arrangement, and but for magnetic metals and some other magnets set the film's thinning and inner displacements and each slab's far face, which DFT holds as they are. r²SCAN+rVV10 in our DFT code (PAW, 480 eV, dipole correction) relaxed up to 6 Å on each side of the interface, and the same atoms of each slab alone, for up to three pairs of endings. The values are those of the pair with the highest work of separation less the cost of its two cuts, which is the potential's less what the bare slabs gain in DFT.", "check_against_measurements": {"summary": "The works were compared with published values for 30 pairs. The 6 pairs of solid elements, whose values rest on estimated surface energies, were 0.27 J/m² off (root mean square), but the 24 of a metal on a carbide, nitride or boride, mostly measured as liquid drops and then raised by 28% (the median by which the solid metals' calculated surface energies exceed their liquids' measured surface tensions), were 1.3 J/m² too high on average, and their differences hardly beat predicting none (1.15 against 1.26 J/m²). The work functions of 41 faces, nearly all of elements, were 0.31 eV off, and 0.11 eV too low on average. Works between other compounds, and the distance, are unchecked. About a fifth of the library was added after this comparison: most of its magnets, ordered alloys and semimetals, every crystal of over 24 atoms, and those with Pr, Nd or a noble gas.", "properties": {"work of separation": {"bar": "missed, with an error in a change of 1.18 J/m², against a bar of 0.45 and 1.44 for predicting no change", "least_change_taken_as_resolved": "1.45 J/m²"}, "contact potential": {"bar": "missed, with an error in a change of 0.41 eV, against a bar of 0.30 and 0.82 for predicting no change", "least_change_taken_as_resolved": "0.45 eV"}}}, "known_limit": "Where our DFT code holds a lanthanide's 4f shell in the core, it uses pslibrary's PAW files with an added f projector. That projector was set by agreement with VASP, so a repeat in VASP isn't wholly independent.", "warnings": ["The 4f electrons of Er are held in the core, as for a trivalent atom, by pslibrary's PAW files with an added f projector that was set by agreement with VASP.", "Nothing tests how far the two crystals would react in time, or whether this interface could be grown. Other faces, endings or oxygen contents can give very different values."], "caution": "Some of these results are doubtful; see the notes after them.", "substrate": {"formula": "ErSb", "space_group": "Fm-3m", "lattice_lengths_A": [6.12, 6.12, 6.12], "face": "(100)", "cells_in_the_ending": 1, "outer_planes_before_relaxing": "ErSb, ErSb at 3.1 Å", "on_the_relaxed_bare_face": "each element's outermost atom lies at a depth of 0.0 Å for Sb and 0.3 Å for Er", "bare_work_function_eV": 4.12}, "film": {"formula": "Mo2N", "space_group": "I4_1/amd", "lattice_lengths_A": [4.255, 4.255, 7.913], "face": "(001)", "cells_in_the_ending": 1, "outer_planes_before_relaxing": "Mo₂N, Mo₂N at 2.1 Å", "on_the_relaxed_bare_face": "each element's outermost atom lies at a depth of 0.0 Å for N and 0.2 Å for Mo", "note": "The lattice lengths are the unstrained crystal's, and the bare levels the strained film's.", "bare_work_function_eV": 3.71}, "fit": "1 cell of Mo₂N(001) on 1 of ErSb(100), with [010] along [011], in 18.7 Å² and 26 atoms; the film is strained by +1.7% and +1.7% in the plane and −0.4% along its normal", "values": {"work_of_separation_J_per_m2": 2.81, "shortest_distance_across_A": 2.29, "contact_potential_eV": -0.41}, "standard_errors": {}, "definitions": {"work_of_separation_J_per_m2": "The energy to part the interface into two relaxed slabs, with the film still strained.", "shortest_distance_across_A": "The shortest distance between an atom of the substrate and one of the film.", "contact_potential_eV": "The film's work function less the substrate's, on the bare faces that join."}, "search": ["the learned potential PET-MAD, with D3's dispersion, relaxed 32 placings, and has a work of separation of 2.99 J/m² for this one", "ErSb ends, before relaxing and in one cell of its face, in ErSb, ErSb at 3.1 Å", "Mo₂N ends, before relaxing and in one cell of its face, in Mo₂N, Mo₂N at 2.1 Å", "the potential has no spin, and was given Y in place of Er"], "other_endings": [], "bonding": "shortest distance across 2.29 Å (N–Er, the film's atom first); contacts within 1.17 times their covalent radii and 0.7 Å of both atoms' shortest: N–Er 5.3 per nm² at 2.29 Å, Mo–Sb 21.4 per nm² at 2.89–3.26 Å", "structure": {"cell_A": [[4.327, 0.0, 0.0], [0.0, 4.327, 0.0], [0.0, 0.0, 35.84]], "symbols": "Er Sb Er Sb Er Sb Er Sb Mo N Mo Mo N Mo Mo N Mo Mo N Mo Mo N Mo Mo N Mo", "substrate_atoms": 8, "positions_from_the_learned_potential_A": [[2.16, 2.17, 7.37], [4.32, 0.01, 7.11], [4.33, 0.01, 10.28], [2.16, 2.17, 10.37], [2.16, 2.15, 13.45], [4.33, 4.32, 13.35], [0.0, 0.01, 16.37], [2.17, 2.18, 16.74], [4.2, 0.21, 28.47], [0.07, 2.36, 28.73], [2.19, 2.34, 28.4], [2.15, 0.19, 26.73], [0.02, 0.16, 26.49], [0.05, 2.35, 26.6], [2.14, 2.34, 24.72], [2.16, 0.15, 24.64], [0.0, 0.22, 24.44], [0.0, 2.36, 22.86], [2.16, 2.52, 22.68], [2.17, 0.29, 22.59], [0.0, 0.3, 20.73], [4.33, 2.52, 20.79], [2.17, 2.32, 20.59], [2.17, 0.23, 18.92], [0.01, 0.04, 18.67], [0.01, 2.16, 18.78]], "relaxed_positions_A": [[2.16, 2.17, 7.37], [4.32, 0.01, 7.11], [4.33, 0.01, 10.28], [2.16, 2.17, 10.37], [2.16, 2.16, 13.4], [4.33, 4.32, 13.33], [-0.0, -0.03, 16.31], [2.16, 2.17, 16.64], [4.19, 0.36, 28.4], [0.06, 2.51, 28.67], [2.18, 2.49, 28.33], [2.14, 0.34, 26.67], [0.01, 0.31, 26.43], [0.04, 2.5, 26.53], [2.13, 2.49, 24.66], [2.16, 0.3, 24.57], [-0.01, 0.37, 24.38], [-0.0, 2.54, 22.78], [2.17, 2.5, 22.59], [2.16, 0.32, 22.51], [-0.01, 0.37, 20.64], [4.33, 2.53, 20.7], [2.16, 2.41, 20.5], [2.16, 0.27, 18.82], [-0.0, 0.06, 18.6], [0.0, 2.19, 18.68]], "largest_force_eV_per_A": 0.067}, "notes_on_the_results": {"warnings": ["ErSb has few states at its Fermi level, which its faces, strain or doping can therefore move, and it's calculated without spin–orbit coupling."]}, "run_times": ["structure search with the learned potential PET-MAD and D3 (26 atoms): 100 s on 16 vCPUs (AMD EPYC).", "r²SCAN+rVV10 relaxation of a slab in our DFT code, 3 runs (8 to 26 atoms): 30 to 79 s each on 16 vCPUs (AMD EPYC).", "r²SCAN+rVV10 single point of a slab in our DFT code, 3 runs (8 to 26 atoms): 17 to 159 s each on 16 vCPUs (AMD EPYC)."]}